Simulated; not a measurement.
{"formula": "BaCaMgBi2", "space_group": "Cmc2_1", "property": "electronic permittivity and Born charges", "method": {"name": "HSE06 perturbation theory, with the ions held, on the structure from r²SCAN+rVV10", "program": "dft", "known_error": "In our tests of HSE06 on 19 crystals without moments, the electronic permittivity was typically 2% from the measured one, and at worst 35% too low."}, "notes": ["The structure's stability wasn't tested in HSE06.", "The remaining notes are on the crystal's structure and ground state.", "Without spin–orbit coupling, the gap in r²SCAN+rVV10 of a compound of Pb, Bi or Po can be far wider than the real one, as it is in PbTe and Bi₂Te₃.", "With spin–orbit coupling a gap in r²SCAN+rVV10 is usually too narrow, so it needn't be nearer the real one than the gap without."], "caution": "Some of these results are doubtful; see the notes after them.", "values": {"electronic_permittivity": null, "refractive_index": null, "principal_refractive_indices": null, "birefringence": null, "reflectance_below_the_gap": null, "electronic_polarisability_Å3_per_formula_unit": null, "electronic_permittivity_tensor": null, "born_charges_e": null}, "structure": {"cell": {"a": 4.859, "b": 18.966, "c": 7.509}, "sites": [["Ba", "4a", 0, 0.1978, 0], ["Ca", "4a", 0, 0.0195, 0.2917], ["Mg", "4a", 0, 0.4067, 0.1185], ["Bi", "4a", 0, 0.1655, 0.5151], ["Bi", "4a", 0, 0.4406, 0.5102]], "relaxed_in": "r²SCAN+rVV10", "starting_structure": "a calculated one from the Open Quantum Materials Database"}, "ground_state": {"method": "r²SCAN+rVV10", "program": "dft", "energy_above_hull_meV_per_atom": 0, "magnetic_order": "none"}, "notes_on_the_results": {"notes": ["Those differ slightly, which adds to the error of any difference between the runs, and can by itself fail a check.", "The numbers that follow are only as calculated, and are too unsure to count as results. The response to a field didn't converge with the k-points of our usual mesh, and no finer one was run.", "Electronic permittivity ε∞, with the ions held: 10.24 along a, 10.16 along b and 10.20 along c, with a mean of 10.20. Well below the gap and above the vibrations, the mean gives a refractive index of 3.194, and the birefringence is 0.013.", "Born charges in e, as means over directions: Ba +2.70 (principal values +2.18, +2.41 and +3.50), Ca +2.05 (principal values +1.57, +2.11 and +2.47), Mg +1.62 (principal values +1.37, +1.64 and +1.86), Bi1 −3.20 (principal values −3.50, −3.22 and −2.90), Bi2 −3.17 (principal values −3.53, −3.20 and −2.79).", "Where the gap without exact exchange is narrow or closed, as it is here, HSE06's electronic permittivity can be far off.", "Spin–orbit coupling closes the gap in r²SCAN+rVV10, so these values, which leave it out, may be far off."]}, "run_times": {"this_property": ["HSE06 single point (10 atoms, 36 k-points): 31 s on 16 vCPUs (AMD EPYC).", "HSE06 DFPT permittivity and Born charges with their ground state (10 atoms, 36 k-points): 15 min on 32 vCPUs (AMD EPYC).", "r²SCAN DFPT permittivity and Born charges with their ground state (10 atoms, 36 k-points): 82 s on 16 vCPUs (AMD EPYC).", "r²SCAN DFPT permittivity and Born charges with their ground state (10 atoms, 144 k-points, 864-point k-mesh for the density and further k-points of its own for the field's response): 3.0 min on 16 vCPUs (AMD EPYC).", "Together these used 9.6 vCPU-hours."]}}